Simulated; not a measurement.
{"formula": "ZnAlON", "space_group": "Pmc2_1", "property": "vacancy", "of": {"defect": "Al vacancy", "ends_as": "Zn on Al's site beside a vacancy of Zn", "charge": 0}, "method": {"name": "r²SCAN supercell, relaxed in a fixed cell", "program": "dft", "known_error": "In 25 pure metals the vacancy's energy was 0.3 eV from the measured one on average and up to 1.1 eV off, and five vacancies other than O's in compounds with a gap were 0.2 to 1.1 eV too low; no alloy or metallic compound was checked, and of magnetic compounds only two oxides, whose O vacancies were 0.3 and 0.9 eV too high."}, "notes": ["It is in a supercell of 96 atoms that repeats every 10.9 Å.", "In the compound the chemical potential of Al is at most its element's, and wherever it is lower, the vacancy costs less by as much.", "Only the neutral defect was calculated, though in a crystal with a gap a charged one may cost less.", "The remaining notes are on the crystal's structure and ground state.", "The gap of an oxide of Zn, Cd, In or tetravalent Sn in r²SCAN is often half the real one."], "caution": "Some of these results are doubtful; see the notes after them.", "values": {"formation_energy_with_its_atom_put_in_its_element_eV": 9.05, "the_same_with_no_atom_moved_eV": 11.05, "element_as": "fcc Al (space group Fm-3m)", "change_of_net_moment_muB": null}, "structure": {"cell": {"a": 3.146, "b": 5.514, "c": 5.084}, "sites": [["Zn", "2a", 0, 0.1504, 0], ["Al", "2b", 0.5, 0.3352, 0.4872], ["O", "2b", 0.5, 0.3609, 0.8456], ["N", "2a", 0, 0.1899, 0.3849]], "relaxed_in": "r²SCAN", "starting_structure": "a calculated one from the Open Quantum Materials Database"}, "ground_state": {"method": "r²SCAN", "program": "dft", "energy_above_hull_meV_per_atom": 0, "magnetic_order": "none"}, "notes_on_the_results": {"notes": ["Relaxing moves the nearest atoms: 2 O by 0.12 Å outwards on average; 2 N by 0.15 Å outwards on average. One Zn atom moves into the empty site and leaves its own, so the defect is an antisite beside a vacancy of Zn. The distances that shorten by 0.4 Å or more, to under 3.6 Å, are 1 N–Zn from 3.71 to 1.98 Å, 1 O–Zn from 3.58 to 1.98 Å, 1 O–Zn from 4.72 to 2.03 Å, 1 Zn–Zn from 4.37 to 3.11 Å, 1 Al–Zn from 5.43 to 3.22 Å, 1 Zn–Zn from 5.08 to 3.23 Å and 4 more, which may include new bonds.", "Some of its spins oppose each other, with up to 0.6 μB on one atom. A state with another net moment lies within 0.01 eV of this one, so its moment is unsure. The crystal's gap in r²SCAN is 2.48 eV, and the vacancy leaves 1.0 empty states in it, about 1.1 eV above the valence band, and 1.0 empty states in it, about 1.5 eV above the valence band, and 1.0 empty states about 0.1 eV above the valence band.", "Many real oxides, nitrides and halides trap a hole on one or two anions beside a cation's vacancy, and a functional without exact exchange tends to spread it. So such a vacancy's empty levels may lie much deeper in the gap, and nothing here shows that it is a shallow acceptor.", "A learned potential (PET-OMat) gave DFT its first guess. It also pushed the atoms around this vacancy to look for other minima, and the lowest that it reached in that way led DFT to a higher form. Seven further starting structures for DFT had a new bond between two of the vacancy's anions, or one anion moved into the empty site. Those gave no clearly lower form. The potential also relaxed nearby atoms of other elements into the empty site. Only its lowest result was a further starting structure for DFT, with one Zn moved in from 3.1 Å away. That led to the lowest form. No run began with a new bond between the anions around the site that the Zn left, which might lower the form with the moved Zn. A form with the site still empty could persist behind a barrier, which wasn't calculated. Such a search can miss a still lower form. Also relaxed: the same site from a starting structure with an anion in the empty site, 0.58 eV higher (its largest move is N's 2.39 Å, its shortest new contact is N–N at 1.19 Å and its highest filled level lies about 0.9 eV above the valence band); the same site from its first guess, 0.65 eV higher (its largest move is N's 0.32 Å); the same site from a pushed guess, 0.84 eV higher (its largest move is Zn's 2.90 Å and its shortest new contact is N–O at 1.60 Å); the same site from a starting structure with bonded anions, 2.05 eV higher; the same site from a starting structure with an anion in the empty site, 2.52 eV higher; the same site from a starting structure with bonded anions, 5.06 eV higher. Part of that comparison is only on the relaxation's coarser k-points."]}, "run_times": {"this_property": ["The learned potential PET-OMat, relaxations of a supercell with a vacancy (95 atoms, 1 defect position): 47 s on 16 vCPUs (Intel Xeon).", "r²SCAN relaxation in a fixed cell, 20 runs (95 atoms, 9 k-points): from 29 s (11 steps) to 1.9 min (spin-polarised, 8 steps) on 16 vCPUs, summing to 20 min.", "r²SCAN single point, 23 runs (95 atoms, spin-polarised): from 22 s to 83 s (both of those: 9 k-points) on 16 vCPUs, summing to 18 min.", "r²SCAN single point, 2 runs (8 atoms): 5 s (192 k-points) and 7 s (108 k-points) on 4 vCPUs (Intel Xeon).", "r²SCAN relaxation in a fixed cell, 3 runs (9 k-points): from 72 s (96 atoms, 5 steps) to 3.1 min (95 atoms, spin-polarised, 6 steps) on 16 vCPUs (Intel Xeon), summing to 6.4 min.", "r²SCAN single point, 5 runs (95 atoms, 9 k-points, spin-polarised): 3.1 to 17 min each on 4 vCPUs (Intel Xeon), summing to 33 min.", "r²SCAN single point (95 atoms, 16 k-points, spin-polarised): 2.6 min on 16 vCPUs (Intel Xeon).", "Together these used 15 vCPU-hours.", "Its runs, timed or not, include those on the perfect crystal, but not any shared ones behind its element's energy.", "Besides those, the learned potential PET-OMat, relaxations with an atom of another element moved into the empty site: 21 min on 16 vCPUs (AMD EPYC), for 64 vacancies at once."]}}